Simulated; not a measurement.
{"material": "amorphous SiO₂/largely crystalline HfO₂ with an oxide layer of 50% B and 50% Pa, at 3.6×10¹⁴ cations/cm²", "family": "thinner and thicker dipole layers between amorphous silica and largely crystalline hafnia", "design": {"dopant": "Pa", "codopant": "B", "share": 50, "cations": 4}, "added_cations_1e14_per_cm2": {"B": 1.81, "Pa": 1.81}, "method": "Learned potentials made this structure. NEP89 quenched the two films, and PET-MAD relaxed them, and then, with every mass set to 25 u, melted the middle of the stack at 5000 K, held it at 3200 K for 4.5 ps, cooled it to 1400 K in 9 ps and then to 100 K, and relaxed it. r²SCAN at 500 eV (PAW, Γ point, dipole correction) then relaxed it for up to 12 steps, towards 0.12 eV/Å. Atoms tagged 0 stayed where the potentials put them, and those tagged 2 moved as one body. The undoped stacks' and crystalline oxides' values were calculated beforehand in the DFT code, with the same PAW files. A threshold shift is the vacuum step of a blank, which is the same stack with a layer of HfO₂, less this stack's. The blank's layer has as many cations as this one. What HSE06 adds to the blank is taken from a blank with eight. No cell was tested for whether bonds still join the silica to the hafnia.", "check_against_measurements": "At this dose the method failed its check. With La, Al and Y, mean shifts from the blank were 0.165 V off, where predicting no shift gives 0.166, though the three came out in the measured order. From the stack with no layer, which wasn't the check's zero, they were 0.05 V off. The measured values were interpolated or scaled from other doses, and the other elements and quantities are unchecked at this one. No measured shift was compared for B. No measured shift was compared for Pa.", "limits": "There is no silicon channel, gate metal or fixed charge, and the layer was put at the interface by hand. The potentials have no explicit long-range electrostatics. PET-MAD's energies favour large dipoles more than r²SCAN's do, so it probably exaggerates differences between layers. The slab's free faces can set its gap. The melt's height is fixed by an assumed volume for each oxide, which the added thickness mostly repeats.", "note": "This is one small glass. Its step scatters from glass to glass by 0.6 to 1.2 V, depending on the layer, so only the mean of many is a prediction. A state's shares are as the DFT code divides it among the atoms, and another division would give other shares.", "zero_of_the_shifts": "The blank only adds HfO₂ to HfO₂, which should shift nothing, yet its vacuum step lies 0.21 ± 0.05 V from that of the stack with no layer, for an unknown cause. So the zero of these shifts is unsure by about that much, and those from the blank were mostly more negative than the measured ones.", "threshold_shift_of_all_cells_V": {"mean": -0.231, "standard_error": 0.065, "cells": 126, "mean_from_the_stack_with_no_layer": -0.014}, "r2SCAN": {"vacuum_step_hafnia_less_silica_eV": -0.812, "slab_gap_eV": 3.083, "highest_filled_state_shares": {"O": 0.94, "Si": 0.0, "Hf": 0.05, "Pa": 0.0, "B": 0.0}, "lowest_empty_state_shares": {"O": 0.12, "Si": 0.0, "Hf": 0.03, "Pa": 0.85, "B": 0.0}, "threshold_shift_V": -0.979, "largest_force_left_eV_per_angstrom": 0.182, "dopants": {"B": {"effective_coordination_number": 2.89, "oxygen_bond_angstrom": 1.371, "share_of_its_oxygens_on_Si": 0.33, "share_of_its_oxygens_on_Hf": 0.67}, "Pa": {"effective_coordination_number": 6.91, "oxygen_bond_angstrom": 2.27, "share_of_its_oxygens_on_Si": 0.08, "share_of_its_oxygens_on_Hf": 0.92}}, "Si_O_Si_bridges": 43, "oxygens_on_one_Si": 10, "O_O_bonds": 0}, "structure_from_the_learned_potentials": {"cell_angstrom": [10.5, 10.5, 28.0], "elements": "O Si O O O O O O O O O O O Si Si Si O O Si Si O O O O Si Si O Si Si O Si O Si O O O O Si O Si Si O O O Si O O O O O Si O O O O O O O Si O Si O Si O O Si Si Si Si O O O O Hf O O O Hf O O O Hf O O Hf O O Hf Hf O O Hf O O O O Hf O O O O Hf Hf O Hf O Hf Hf O Hf O O O Hf O O Hf O O Hf O O O Hf Hf O Hf O O O O Hf Hf O O Hf O O O O O Hf O O O Pa O B Pa O O B O O O O", "tags": "100110001110111100110010000011100110110001111101011010011110000111001100121121222111221122211111122121222221211212221121221121112212211221112221111111111111", "positions_angstrom": [[7.417, 9.204, 12.04], [8.002, 7.991, 6.174], [7.133, 3.147, 7.545], [8.015, 6.465, 9.498], [1.25, 6.677, 10.742], [8.863, 3.274, 5.637], [6.727, 7.056, 5.787], [1.797, 2.548, 8.624], [9.806, 7.846, 12.367], [7.486, 4.883, 18.752], [5.358, 5.443, 13.134], [3.029, 1.208, 6.71], [9.679, 10.496, 12.108], [6.093, 10.148, 12.242], [9.388, 3.914, 11.578], [0.356, 8.839, 16.706], [7.755, 9.486, 5.512], [6.931, 1.698, 5.288], [4.958, 5.004, 11.643], [1.794, 9.121, 14.038], [6.109, 5.636, 7.92], [7.339, 0.576, 7.648], [10.21, 3.214, 10.394], [2.779, 5.827, 8.526], [5.842, 5.8, 6.333], [6.678, 1.872, 8.415], [9.803, 2.257, 8.093], [6.895, 0.259, 6.09], [4.611, 8.922, 9.634], [10.171, 3.606, 12.969], [0.108, 6.536, 11.875], [10.271, 7.116, 8.305], [10.006, 3.238, 6.774], [1.502, 9.492, 12.471], [5.538, 10.105, 13.747], [5.298, 10.439, 6.092], [5.92, 5.685, 10.568], [6.627, 2.57, 11.387], [10.113, 4.796, 7.22], [2.876, 5.554, 6.926], [8.895, 7.682, 8.964], [7.055, 2.014, 9.938], [7.865, 3.5, 11.829], [5.102, 9.827, 10.939], [8.989, 9.097, 11.677], [1.403, 1.452, 12.998], [8.03, 8.326, 7.759], [3.456, 5.433, 11.136], [1.516, 6.285, 6.341], [2.806, 10.212, 14.715], [0.762, 0.407, 11.966], [4.183, 9.732, 8.258], [6.506, 1.262, 12.312], [0.881, 2.665, 6.125], [4.234, 6.1, 6.202], [9.171, 8.804, 10.083], [2.565, 7.709, 14.23], [3.391, 7.934, 10.059], [2.725, 6.451, 10.065], [3.01, 3.944, 6.732], [10.464, 6.344, 6.881], [6.355, 4.455, 5.518], [4.367, 0.51, 7.296], [9.496, 5.499, 11.363], [0.814, 0.897, 10.367], [6.424, 6.442, 9.277], [2.219, 2.569, 7.044], [7.271, 3.165, 5.932], [0.393, 2.159, 9.375], [5.827, 7.941, 9.227], [9.401, 7.14, 5.875], [5.075, 1.674, 8.198], [3.959, 4.911, 15.433], [9.132, 10.118, 22.284], [1.899, 8.789, 17.343], [3.813, 7.244, 19.109], [5.632, 8.654, 20.891], [7.365, 3.397, 17.4], [2.132, 0.877, 20.704], [2.132, 3.402, 20.892], [7.382, 0.911, 22.66], [2.352, 5.833, 14.91], [10.493, 1.818, 15.472], [6.866, 6.244, 16.307], [7.381, 7.536, 21.18], [3.88, 6.162, 22.652], [9.71, 7.723, 16.829], [2.109, 1.808, 14.884], [2.132, 10.119, 22.285], [3.883, 8.97, 22.712], [9.13, 0.872, 20.701], [6.019, 1.181, 15.049], [0.506, 4.731, 18.632], [0.505, 9.156, 15.092], [0.433, 1.831, 18.957], [9.154, 4.341, 16.842], [3.769, 9.262, 16.399], [3.882, 0.912, 22.655], [2.132, 8.652, 20.893], [4.481, 7.468, 16.571], [5.632, 6.128, 20.699], [0.225, 3.171, 17.398], [3.882, 2.287, 21.185], [9.132, 3.397, 20.896], [5.632, 4.871, 22.281], [7.379, 3.722, 22.71], [3.88, 7.538, 21.182], [8.881, 0.55, 18.695], [7.381, 8.97, 22.707], [5.885, 5.03, 15.049], [2.453, 0.946, 16.868], [0.383, 3.719, 22.71], [8.133, 0.96, 15.024], [5.633, 10.12, 22.284], [9.133, 8.649, 20.892], [0.379, 6.16, 22.66], [5.586, 0.536, 18.531], [5.481, 10.232, 16.41], [9.135, 6.121, 20.699], [2.015, 0.224, 18.571], [2.126, 6.126, 20.702], [3.882, 3.721, 22.71], [7.452, 2.105, 19.081], [2.087, 6.16, 18.542], [0.381, 7.532, 21.186], [3.869, 1.976, 18.964], [3.893, 3.134, 17.245], [7.293, 10.004, 18.572], [0.382, 8.968, 22.712], [7.381, 6.163, 22.652], [5.24, 3.393, 11.472], [2.131, 4.87, 22.283], [7.381, 2.284, 21.186], [0.388, 7.324, 19.125], [8.884, 1.827, 17.075], [0.382, 2.284, 21.184], [5.632, 3.404, 20.89], [7.385, 7.409, 19.0], [5.812, 1.956, 17.118], [10.451, 10.075, 17.765], [5.634, 0.878, 20.703], [9.132, 4.869, 22.284], [0.38, 0.909, 22.656], [6.796, 3.294, 15.177], [4.113, 2.141, 15.1], [9.152, 6.221, 18.285], [3.439, 4.729, 18.374], [9.177, 1.466, 15.682], [5.594, 6.422, 18.139], [1.973, 3.316, 16.499], [3.915, 9.868, 18.457], [0.704, 4.338, 13.395], [0.779, 5.763, 13.21], [1.749, 3.908, 14.111], [1.543, 6.197, 16.577], [5.562, 4.353, 17.197]]}, "structure_after_r2SCAN": {"cell_angstrom": [10.5, 10.5, 28.0], "elements": "O Si O O O O O O O O O O O Si Si Si O O Si Si O O O O Si Si O Si Si O Si O Si O O O O Si O Si Si O O O Si O O O O O Si O O O O O O O Si O Si O Si O O Si Si Si Si O O O O Hf O O O Hf O O O Hf O O Hf O O Hf Hf O O Hf O O O O Hf O O O O Hf Hf O Hf O Hf Hf O Hf O O O Hf O O Hf O O Hf O O O Hf Hf O Hf O O O O Hf Hf O O Hf O O O O O Hf O O O Pa O B Pa O O B O O O O", "tags": "100110001110111100110010000011100110110001111101011010011110000111001100121121222111221122211111122121222221211212221121221121112212211221112221111111111111", "positions_angstrom": [[7.408, 9.157, 11.88], [8.002, 7.991, 6.174], [7.133, 3.147, 7.545], [8.006, 6.496, 9.552], [1.188, 6.647, 10.651], [8.863, 3.274, 5.637], [6.727, 7.056, 5.787], [1.797, 2.548, 8.624], [9.716, 7.734, 12.255], [7.555, 4.449, 18.408], [5.129, 5.516, 13.084], [3.029, 1.208, 6.71], [9.715, 10.428, 12.029], [6.042, 10.011, 12.082], [9.445, 3.767, 11.639], [0.345, 8.449, 16.242], [7.755, 9.486, 5.512], [6.931, 1.698, 5.288], [4.885, 4.969, 11.593], [1.803, 8.98, 13.714], [6.109, 5.636, 7.92], [7.339, 0.576, 7.648], [10.251, 3.004, 10.481], [2.779, 5.827, 8.526], [5.842, 5.8, 6.333], [6.678, 1.872, 8.415], [9.803, 2.257, 8.093], [6.895, 0.259, 6.09], [4.575, 8.869, 9.574], [10.261, 3.607, 13.028], [0.075, 6.444, 11.807], [10.271, 7.116, 8.305], [10.006, 3.238, 6.774], [1.522, 9.332, 12.145], [5.394, 9.78, 13.512], [5.298, 10.439, 6.092], [5.893, 5.626, 10.546], [6.629, 2.492, 11.432], [10.113, 4.796, 7.22], [2.876, 5.554, 6.926], [8.895, 7.682, 8.964], [7.022, 1.982, 9.954], [7.921, 3.33, 11.906], [5.074, 9.834, 10.79], [8.992, 9.049, 11.602], [1.499, 1.364, 12.576], [8.03, 8.326, 7.759], [3.393, 5.364, 11.065], [1.516, 6.285, 6.341], [2.693, 10.114, 14.451], [0.786, 0.257, 11.688], [4.183, 9.732, 8.258], [6.394, 1.146, 12.313], [0.881, 2.665, 6.125], [4.234, 6.1, 6.202], [9.222, 8.841, 10.011], [2.787, 7.708, 13.978], [3.366, 7.902, 10.047], [2.678, 6.433, 10.041], [3.01, 3.944, 6.732], [10.464, 6.344, 6.881], [6.355, 4.455, 5.518], [4.367, 0.51, 7.296], [9.513, 5.341, 11.318], [0.758, 0.668, 10.083], [6.422, 6.421, 9.285], [2.219, 2.569, 7.044], [7.271, 3.165, 5.932], [0.395, 2.074, 9.329], [5.799, 7.898, 9.197], [9.401, 7.14, 5.875], [5.075, 1.674, 8.198], [4.096, 4.385, 15.192], [9.097, 9.695, 21.835], [1.914, 8.515, 16.797], [3.796, 6.911, 18.626], [5.597, 8.232, 20.442], [7.427, 2.989, 17.037], [2.097, 0.455, 20.255], [2.098, 2.98, 20.443], [7.348, 0.489, 22.211], [2.806, 5.711, 14.578], [10.464, 1.531, 14.985], [7.048, 5.858, 16.119], [7.346, 7.113, 20.731], [3.846, 5.74, 22.203], [9.752, 7.277, 16.35], [2.108, 1.68, 14.48], [2.098, 9.697, 21.836], [3.848, 8.548, 22.263], [9.095, 0.449, 20.252], [6.007, 0.892, 14.712], [0.529, 4.358, 18.143], [0.45, 8.829, 14.641], [0.339, 1.433, 18.58], [9.191, 3.925, 16.47], [3.837, 8.777, 15.822], [3.848, 0.489, 22.206], [2.098, 8.23, 20.444], [4.465, 6.902, 15.914], [5.598, 5.706, 20.25], [0.299, 2.719, 16.975], [3.847, 1.864, 20.736], [9.097, 2.975, 20.447], [5.597, 4.449, 21.832], [7.344, 3.299, 22.261], [3.846, 7.116, 20.733], [8.849, 0.133, 18.258], [7.346, 8.547, 22.258], [5.987, 4.781, 14.824], [2.124, 0.924, 16.572], [0.348, 3.296, 22.261], [8.115, 0.62, 14.601], [5.598, 9.698, 21.835], [9.099, 8.226, 20.443], [0.344, 5.737, 22.211], [5.532, 0.142, 18.071], [5.492, 9.837, 16.022], [9.101, 5.699, 20.25], [1.951, -0.159, 18.092], [2.092, 5.704, 20.253], [3.848, 3.299, 22.261], [7.441, 1.687, 18.649], [2.054, 5.766, 18.101], [0.347, 7.11, 20.737], [3.922, 1.623, 18.531], [3.904, 2.818, 16.809], [7.25, 9.608, 18.173], [0.348, 8.546, 22.263], [7.347, 5.74, 22.203], [5.273, 3.372, 11.539], [2.097, 4.448, 21.834], [7.346, 1.862, 20.737], [0.371, 6.916, 18.656], [8.908, 1.415, 16.642], [0.348, 1.861, 20.735], [5.597, 2.982, 20.441], [7.323, 6.96, 18.581], [5.837, 1.598, 16.697], [10.399, 9.644, 17.326], [5.6, 0.456, 20.254], [9.097, 4.447, 21.835], [0.345, 0.487, 22.207], [6.817, 3.016, 14.797], [4.104, 1.809, 14.803], [9.126, 5.792, 17.8], [3.554, 4.438, 17.995], [9.174, 1.129, 15.235], [5.568, 5.929, 17.893], [1.972, 3.188, 16.036], [3.839, 9.537, 17.868], [0.875, 4.34, 13.244], [0.867, 5.763, 13.103], [2.057, 3.867, 13.65], [1.742, 5.948, 16.111], [5.651, 3.983, 16.9]]}, "run_times": ["melt and quench of 2 cells with the learned potential PET-MAD, 64 runs (156 atoms): 2,902 to 4,770 s each on 4 vCPUs (AMD EPYC).", "r²SCAN relaxation, 127 runs (156 atoms): 248 to 3,036 s each on 16 vCPUs (AMD EPYC, Intel Xeon).", "HSE06 single point, 4 runs (156 atoms): 382 to 562 s each on 16 vCPUs (AMD EPYC)."]}